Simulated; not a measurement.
{"material": "amorphous SiO₂/largely crystalline HfO₂ with an oxide layer of 50% Al and 50% Dy", "family": "dipole layers between amorphous silica and largely crystalline hafnia", "design": {"dopant": "Al", "codopant": "Dy", "share": 50}, "added_cations_1e14_per_cm2": {"Al": 3.63, "Dy": 3.63}, "method": "Learned potentials made this structure. NEP89 quenched the two films, and PET-MAD relaxed them, and then, with every mass set to 25 u, melted the middle of the stack at 5000 K, held it at 3200 K for 4.5 ps, cooled it to 1400 K in 9 ps and then to 100 K, and relaxed it. r²SCAN in our DFT code at 500 eV (PAW, Γ point, dipole correction) then relaxed it for up to 12 steps, towards 0.12 eV/Å. Atoms tagged 0 stayed where the potentials put them, and those tagged 2 moved as one body. The undoped stacks' and crystalline oxides' values were calculated beforehand in our DFT code, with the same PAW files. A threshold shift is the vacuum step of a blank, which is the same stack with a layer of HfO₂, less this stack's. The learned potential is poor for open 4f shells, so it melted Y in place of Dy, and only the DFT relaxation tells the two apart. There Dy is trivalent, with its 4f electrons held in the core, so their levels are left out of the gap.", "check_against_measurements": "This method missed its check: for six elements, differences between mean shifts were 0.32 V off, where 0.25 was allowed and predicting no change gives 0.44. That supports a large change's direction, and not its size. The other quantities are unchecked. Measured with Al alone, in other stacks: +40 mV for each 10¹⁴/cm² (Suarez-Segovia et al., IEEE Electron Device Letters), and +0.12 V for 0.56 nm of its oxide (Zheng et al., IEEE Transactions on Electron Devices, 2022). Measured with Dy alone, in other stacks: about −0.25 V from a 1 nm cap, of which an unknown share reached the interface (Van Elshocht et al., Journal of Vacuum Science and Technology B 27, 209, 2009).", "limits": "There is no silicon channel, gate metal or fixed charge, and the layer was put at the interface by hand. The potentials have no explicit long-range electrostatics. PET-MAD's energies favour large dipoles more than r²SCAN's do, so it probably exaggerates differences between layers. The slab's free faces can set its gap. The melt's height is fixed by an assumed volume for each oxide, which the added thickness mostly repeats.", "note": "This is one small glass. Its step scatters from glass to glass by 0.6 to 1.2 V, depending on the layer, so only the mean of many is a prediction. A state's shares are as our DFT code divides it among the atoms, and another division would give other shares.", "caution": "Some of these results are doubtful; see the notes after them.", "zero_of_the_shifts": "The blank only adds HfO₂ to HfO₂, which should shift nothing, yet its vacuum step lies 0.26 ± 0.05 V from that of the stack with no layer, for an unknown cause. So the zero of these shifts is unsure by about that much, and those from the blank were mostly more negative than the measured ones. This layer's mean shift is negative from the blank and positive from the stack with no layer, so the calculation doesn't show which way it moves a threshold.", "threshold_shift_of_all_cells_V": {"mean": -0.203, "standard_error": 0.077, "cells": 127, "mean_from_the_stack_with_no_layer": 0.067}, "r2SCAN": {"vacuum_step_hafnia_less_silica_eV": -1.934, "slab_gap_eV": 3.649, "highest_filled_state_shares": {"O": 0.95, "Si": 0.03, "Hf": 0.01, "Dy": 0.01, "Al": 0.01}, "lowest_empty_state_shares": {"O": 0.39, "Si": 0.0, "Hf": 0.6, "Dy": 0.0, "Al": 0.0}, "threshold_shift_V": 0.072, "largest_force_left_eV_per_angstrom": 0.109, "dopants": {"Al": {"effective_coordination_number": 4.39, "oxygen_bond_angstrom": 1.804, "share_of_its_oxygens_on_Si": 0.61, "share_of_its_oxygens_on_Hf": 0.56}, "Dy": {"effective_coordination_number": 5.51, "oxygen_bond_angstrom": 2.279, "share_of_its_oxygens_on_Si": 0.62, "share_of_its_oxygens_on_Hf": 0.52}}, "Si_O_Si_bridges": 37, "oxygens_on_one_Si": 22, "O_O_bonds": 0}, "structure_from_the_learned_potentials": {"cell_angstrom": [10.5, 10.5, 29.0], "elements": "O O O O Si O Si O O O O O Si O O Si Si Si O Si Si O O O Si O Si O O Si O O O Si O O O O O Si Si O O Si O O O O O Si Si O O O O O O Si Si O Si O O O Si Si O O Si O O Si O Hf Hf O O O O O O O O O O O O Hf O O Hf Hf O O O Hf Hf O O Hf O Hf Hf O Hf Hf Hf Hf O O Hf O Hf O O O O O O O O O O Hf O O O O Hf Hf Hf Hf O O O O Hf O Hf O O Hf O O Dy O O O Al O O O Al O Al O Dy Dy O Dy O Al O O", "tags": "01001111001000010100011011110001001000001110110010001011111100011010110121211222221112211222122211121112112111222212111121112122211212222221211111111111111111111111", "positions_angstrom": [[7.958, 3.794, 7.739], [6.203, 8.538, 10.103], [5.118, 6.359, 5.439], [9.864, 5.05, 6.188], [2.885, 9.716, 9.655], [0.748, 2.843, 9.833], [2.971, 4.363, 11.203], [9.882, 3.484, 13.774], [9.252, 0.925, 7.89], [0.346, 1.408, 5.757], [3.337, 3.084, 12.108], [6.62, 9.999, 7.753], [1.799, 3.466, 8.701], [5.679, 4.941, 7.528], [5.818, 0.955, 5.58], [3.577, 7.722, 13.958], [1.825, 1.175, 6.435], [7.157, 7.896, 11.256], [1.164, 7.209, 6.646], [4.845, 2.131, 6.13], [5.746, 4.946, 5.895], [6.541, 3.316, 9.808], [7.643, 0.806, 9.976], [1.703, 10.051, 6.44], [0.88, 1.402, 10.584], [0.839, 7.809, 16.444], [2.398, 3.201, 16.506], [8.101, 2.555, 11.955], [5.318, 7.782, 7.768], [0.31, 5.913, 7.22], [3.46, 8.271, 6.094], [1.629, 4.959, 11.908], [8.858, 8.914, 8.919], [5.643, 9.071, 8.702], [7.599, 9.179, 12.18], [2.117, 8.838, 8.519], [7.311, 4.863, 5.43], [4.976, 3.59, 5.378], [1.847, 2.175, 7.723], [2.095, 8.552, 6.92], [9.549, 7.526, 9.547], [2.863, 8.874, 11.012], [10.084, 0.352, 10.279], [9.296, 1.217, 6.261], [3.458, 7.692, 15.639], [3.03, 3.959, 9.608], [4.357, 10.012, 9.02], [9.771, 6.56, 8.245], [8.35, 7.047, 10.555], [6.4, 3.652, 8.212], [5.002, 7.804, 6.168], [8.697, 2.614, 5.684], [0.4, 7.61, 10.388], [8.28, 0.032, 5.711], [5.77, 1.535, 11.666], [6.47, 5.043, 17.174], [4.15, 5.509, 11.24], [8.89, 0.051, 9.189], [7.314, 5.619, 15.874], [2.108, 7.68, 13.298], [6.719, 10.214, 6.115], [3.318, 1.574, 5.857], [5.481, 2.404, 7.64], [0.719, 1.479, 12.165], [1.076, 0.564, 16.078], [8.514, 4.124, 6.242], [2.176, 0.643, 9.96], [6.064, 8.851, 5.491], [7.045, 2.105, 10.794], [6.311, 6.787, 12.124], [1.253, 4.799, 7.952], [5.207, 5.66, 12.448], [6.33, 2.373, 21.798], [7.994, 9.225, 19.459], [7.795, 2.37, 23.19], [2.267, 1.68, 15.887], [4.696, 6.778, 17.681], [1.077, 5.873, 21.801], [1.078, 9.378, 21.798], [1.08, 2.376, 21.808], [9.053, 9.386, 21.6], [3.841, 7.627, 23.557], [8.698, 9.36, 17.576], [5.165, 7.652, 20.055], [6.372, 9.987, 15.556], [6.647, 4.119, 23.62], [3.804, 9.387, 21.601], [0.803, 4.724, 13.718], [2.017, 4.379, 15.441], [3.84, 4.125, 23.567], [5.217, 7.621, 22.091], [7.8, 5.87, 23.189], [2.58, 8.452, 18.692], [1.402, 7.626, 23.61], [9.056, 2.374, 21.608], [5.211, 0.623, 22.09], [5.493, 8.411, 16.506], [10.32, 5.721, 18.156], [7.906, 0.607, 19.689], [10.461, 0.626, 22.092], [2.683, 0.527, 19.638], [9.168, 5.092, 19.533], [1.16, 9.659, 19.415], [6.653, 7.621, 23.616], [9.728, 7.431, 17.506], [4.353, 9.443, 19.348], [7.8, 9.375, 23.187], [1.583, 2.276, 19.744], [6.173, 6.77, 15.404], [10.123, 1.211, 16.038], [2.55, 5.873, 23.187], [6.327, 9.372, 21.801], [2.548, 2.374, 23.195], [9.087, 4.125, 23.564], [8.025, 3.641, 19.083], [1.396, 0.623, 23.619], [4.575, 8.897, 13.638], [10.388, 6.391, 14.003], [0.176, 0.883, 19.944], [0.241, 3.915, 20.083], [9.087, 0.623, 23.565], [10.082, 8.302, 19.539], [1.73, 3.103, 17.962], [5.919, 5.921, 19.067], [6.644, 0.623, 23.616], [6.194, 9.069, 18.299], [3.838, 0.626, 23.563], [1.399, 4.127, 23.622], [10.465, 7.626, 22.088], [6.734, 2.158, 19.275], [8.277, 0.349, 16.044], [10.464, 4.123, 22.096], [1.215, 10.257, 17.502], [9.054, 5.876, 21.604], [9.092, 7.627, 23.557], [3.807, 5.871, 21.604], [2.548, 9.378, 23.185], [3.804, 2.378, 21.609], [5.212, 4.12, 22.095], [7.539, 4.402, 14.852], [6.328, 5.869, 21.805], [0.234, 8.294, 14.409], [7.823, 6.754, 19.143], [4.917, 1.626, 14.156], [4.84, 1.279, 16.231], [5.491, 4.11, 19.851], [7.901, 1.414, 14.284], [8.564, 6.571, 16.208], [2.36, 8.806, 16.783], [9.178, 9.512, 14.789], [0.204, 9.14, 12.6], [3.989, 9.782, 17.087], [4.858, 2.653, 12.739], [5.73, 4.198, 12.906], [8.171, 3.161, 13.726], [4.23, 6.202, 13.723], [6.056, 10.363, 13.299], [4.388, 5.449, 15.997], [6.747, 1.578, 17.329], [9.442, 0.405, 12.642], [4.019, 3.353, 16.68], [1.397, 8.236, 11.658], [5.27, 0.664, 19.924], [1.611, 9.819, 15.165]]}, "structure_after_r2SCAN": {"cell_angstrom": [10.5, 10.5, 29.0], "elements": "O O O O Si O Si O O O O O Si O O Si Si Si O Si Si O O O Si O Si O O Si O O O Si O O O O O Si Si O O Si O O O O O Si Si O O O O O O Si Si O Si O O O Si Si O O Si O O Si O Hf Hf O O O O O O O O O O O O Hf O O Hf Hf O O O Hf Hf O O Hf O Hf Hf O Hf Hf Hf Hf O O Hf O Hf O O O O O O O O O O Hf O O O O Hf Hf Hf Hf O O O O Hf O Hf O O Hf O O Dy O O O Al O O O Al O Al O Dy Dy O Dy O Al O O", "tags": "01001111001000010100011011110001001000001110110010001011111100011010110121211222221112211222122211121112112111222212111121112122211212222221211111111111111111111111", "positions_angstrom": [[7.958, 3.794, 7.739], [6.221, 8.535, 10.098], [5.118, 6.359, 5.439], [9.864, 5.05, 6.188], [2.895, 9.707, 9.641], [0.779, 2.84, 9.86], [3.08, 4.383, 11.095], [10.117, 3.371, 13.627], [9.252, 0.925, 7.89], [0.346, 1.408, 5.757], [3.373, 3.151, 12.107], [6.62, 9.999, 7.753], [1.799, 3.466, 8.701], [5.679, 4.941, 7.528], [5.818, 0.955, 5.58], [3.637, 7.666, 13.854], [1.825, 1.175, 6.435], [7.212, 7.884, 11.215], [1.164, 7.209, 6.646], [4.845, 2.131, 6.13], [5.746, 4.946, 5.895], [6.554, 3.329, 9.805], [7.636, 0.791, 9.937], [1.703, 10.051, 6.44], [0.909, 1.374, 10.57], [0.952, 7.727, 16.327], [2.598, 3.07, 16.307], [8.174, 2.537, 11.872], [5.318, 7.782, 7.768], [0.31, 5.913, 7.22], [3.46, 8.271, 6.094], [1.746, 5.056, 11.719], [8.858, 8.914, 8.919], [5.643, 9.071, 8.702], [7.685, 9.166, 12.117], [2.117, 8.838, 8.519], [7.311, 4.863, 5.43], [4.976, 3.59, 5.378], [1.847, 2.175, 7.723], [2.095, 8.552, 6.92], [9.574, 7.529, 9.523], [2.912, 8.851, 10.988], [10.095, 0.354, 10.257], [9.296, 1.217, 6.261], [3.542, 7.542, 15.519], [3.1, 3.901, 9.533], [4.357, 10.012, 9.02], [9.771, 6.56, 8.245], [8.398, 7.025, 10.536], [6.4, 3.652, 8.212], [5.002, 7.804, 6.168], [8.697, 2.614, 5.684], [0.454, 7.581, 10.303], [8.28, 0.032, 5.711], [5.801, 1.547, 11.616], [6.719, 4.966, 16.936], [4.322, 5.457, 11.084], [8.894, 0.048, 9.178], [7.495, 5.587, 15.615], [2.179, 7.618, 13.2], [6.719, 10.214, 6.115], [3.318, 1.574, 5.857], [5.481, 2.404, 7.64], [0.809, 1.363, 12.153], [1.25, 0.455, 15.878], [8.514, 4.124, 6.242], [2.193, 0.633, 9.919], [6.064, 8.851, 5.491], [7.083, 2.103, 10.75], [6.386, 6.776, 12.091], [1.253, 4.799, 7.952], [5.295, 5.631, 12.356], [6.514, 2.196, 21.551], [8.139, 9.078, 19.276], [7.979, 2.193, 22.944], [2.454, 1.559, 15.672], [4.904, 6.642, 17.441], [1.261, 5.696, 21.554], [1.261, 9.2, 21.551], [1.264, 2.199, 21.561], [9.237, 9.209, 21.353], [4.025, 7.45, 23.31], [8.938, 9.281, 17.469], [5.389, 7.49, 19.812], [6.536, 9.922, 15.391], [6.831, 3.941, 23.373], [3.988, 9.21, 21.354], [1.013, 4.625, 13.55], [2.251, 4.275, 15.262], [4.023, 3.948, 23.321], [5.401, 7.444, 21.844], [7.984, 5.693, 22.943], [2.754, 8.296, 18.47], [1.586, 7.448, 23.363], [9.239, 2.197, 21.362], [5.395, 0.446, 21.843], [5.628, 8.294, 16.24], [10.428, 5.483, 17.802], [8.044, 0.442, 19.565], [10.645, 0.449, 21.846], [2.853, 0.338, 19.462], [9.381, 4.884, 19.264], [1.32, 9.482, 19.194], [6.836, 7.444, 23.369], [9.853, 7.273, 17.364], [4.532, 9.271, 19.102], [7.984, 9.197, 22.94], [1.776, 2.086, 19.518], [6.292, 6.654, 15.131], [10.298, 1.108, 15.87], [2.733, 5.696, 22.94], [6.511, 9.195, 21.554], [2.732, 2.197, 22.948], [9.271, 3.948, 23.317], [8.253, 3.436, 18.827], [1.58, 0.446, 23.372], [4.68, 8.84, 13.655], [10.547, 6.236, 13.906], [0.345, 0.706, 19.707], [0.45, 3.754, 19.842], [9.27, 0.445, 23.318], [10.31, 8.053, 19.386], [1.916, 2.938, 17.752], [6.135, 5.774, 18.802], [6.828, 0.446, 23.369], [6.375, 8.923, 18.042], [4.021, 0.449, 23.317], [1.583, 3.95, 23.375], [10.648, 7.449, 21.841], [6.919, 2.018, 19.12], [8.436, 0.272, 15.931], [10.647, 3.945, 21.849], [1.428, 10.171, 17.311], [9.238, 5.699, 21.357], [9.276, 7.45, 23.31], [3.991, 5.694, 21.357], [2.732, 9.2, 22.938], [3.988, 2.201, 21.362], [5.396, 3.942, 21.848], [7.793, 4.38, 14.62], [6.512, 5.692, 21.558], [0.29, 8.157, 14.308], [8.043, 6.595, 18.897], [5.016, 1.582, 14.083], [5.015, 1.158, 16.137], [5.718, 3.941, 19.613], [8.064, 1.354, 14.181], [8.668, 6.647, 15.947], [2.497, 8.69, 16.603], [9.276, 9.425, 14.672], [0.236, 8.999, 12.51], [4.145, 9.654, 16.883], [4.905, 2.65, 12.705], [5.755, 4.191, 12.92], [8.404, 3.08, 13.598], [4.261, 6.16, 13.566], [6.122, 10.342, 13.188], [4.547, 5.312, 15.752], [6.948, 1.444, 17.177], [9.527, 0.275, 12.61], [4.213, 3.236, 16.529], [1.459, 8.138, 11.581], [5.433, 0.496, 19.685], [1.73, 9.686, 14.973]]}, "notes_on_the_results": {"known_limit": "Where our DFT code holds a lanthanide's 4f shell in the core, it uses pslibrary's PAW files with an added f projector. That projector was set by agreement with VASP, so a repeat in VASP isn't wholly independent. "}, "run_times": ["melt and quench of 2 cells with the learned potential PET-MAD, 64 runs (164 atoms): 2,225 to 6,183 s each on 4 vCPUs (AMD EPYC, Intel Xeon).", "r²SCAN relaxation in our DFT code, 128 runs (164 atoms): 113 to 864 s each on 16 vCPUs (AMD EPYC, Intel Xeon).", "HSE06 single point in our DFT code, 4 runs (164 atoms): 510 to 821 s each on 16 vCPUs (AMD EPYC, Intel Xeon)."]}